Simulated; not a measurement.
{"formula": "AlAsO4", "space_group": "P3_121", "property": "quasiparticle band gap", "method": {"name": "G₀W₀ from r²SCAN, without phonons or spin–orbit coupling, but for the values that name the coupling", "program": "dft", "known_error": "In our tests on 11 crystals to which it gave over 7 eV, G₀W₀ from r²SCAN missed the measured band gap by 0.45 eV on average and by up to 0.9, and was too wide in all five oxides and too narrow in three of four fluorides."}, "notes": ["For the gap with spin–orbit coupling, each band edge is moved as the coupling moves it in r²SCAN.", "Excitons absorb light below this gap: by some tens of meV in a covalent semiconductor, by up to several tenths of an eV in an oxide, and by 1 to 4 eV where molecular ions or separate groups, such as NO₂⁻ or VO₄³⁻, hold them.", "The DFT code gives the quasiparticle levels, and our own scripts extrapolate them in plane waves and k-points and interpolate them onto a denser mesh of k-points."], "structure": {"cell": {"a": 5.039, "c": 11.272}, "sites": [["Al", "3a", 0.458, 0, "1/3"], ["As", "3b", 0.456, 0, "5/6"], ["O", "6c", 0.1094, 0.7024, 0.2807], ["O", "6c", 0.1185, 0.7143, 0.7864]], "relaxed_in": "r²SCAN", "starting_structure": "a measured one from the Crystallography Open Database"}, "values": {"band_gap_eV": 8.01, "gap_type": "indirect, but nearly direct", "valence_top_at": "K", "conduction_bottom_at": "Γ", "least_direct_gap_eV": 8.08, "least_direct_gap_at": "Γ", "numerical_error_eV": 0.08, "quasiparticle_weight_at_valence_top": 0.8, "quasiparticle_weight_at_conduction_bottom": 0.86, "gap_between_the_same_states_in_r²SCAN_eV": 5.02, "gap_between_the_same_states_with_bare_exchange_eV": 15.3, "band_gap_with_spin_orbit_eV": 8.01, "least_direct_gap_with_spin_orbit_eV": 8.08}, "ground_state": {"method": "r²SCAN", "program": "dft", "energy_above_hull_meV_per_atom": 0, "band_gap_eV": 5.02, "magnetic_order": "none"}, "notes_on_the_results": {"notes": ["On 18 k-points, with the screening and the empty bands cut off at 100 eV, G₀W₀'s gap is an unconverged 7.65 eV. Extrapolating the mesh, from 9 and 18 points, changes that by −0.02 eV. Extrapolating the basis, by runs with harder PAW files and cutoffs of up to 260 eV on a coarser mesh, and by a remainder that is fitted to higher cutoffs in small cells, changes it by +0.38 eV. The numerical error is about ±0.08 eV, mostly from the basis.", "Leaving out phonons usually makes so wide a gap wider than the real one, but G₀W₀ itself can fall short here, and the two errors then partly cancel: against measured gaps with the phonons' narrowing removed, G₀W₀ from r²SCAN was 0.3 eV too narrow in MgO and 0.9 in LiF.", "Spin–orbit coupling changes r²SCAN's gap by under 0.02 eV."]}, "run_times": {"this_property": ["G₀W₀@r²SCAN quasiparticle energies with their ground state, 5 runs (18 atoms): from 9 s (3 k-points, 626 bands, 100 eV screening cutoff) to 44 s (3 k-points, 1,268 bands, 165 eV screening cutoff) on 4 vCPUs (AMD EPYC), summing to 2.0 min.", "G₀W₀@r²SCAN quasiparticle energies with their ground state (18 atoms, 3 k-points, 2,434 bands, 260 eV screening cutoff): 67 s on 16 vCPUs (Intel Xeon).", "r²SCAN single point with band energies (18 atoms, 50 k-points, bands at 4 k-points): 12 s on 4 vCPUs (Intel Xeon Platinum 8488C).", "r²SCAN+SOC single point with band energies (18 atoms, 50 k-points, with a search for the band edges over many further k-points): 13 s on 16 vCPUs (AMD EPYC).", "Together these used 30 vCPU-minutes."]}}